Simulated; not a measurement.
{"formula": "Cu2ZnTeO6", "space_group": "C2/c", "property": "a calculation that gave no result", "of": {"calculation": "magnetocrystalline anisotropy", "settings": {"functional": "r2SCAN", "self-consistent": false}}, "method": {"name": "magnetocrystalline anisotropy, for the crystal as relaxed in r²SCAN+U (U = 3 eV on Cu)", "program": "dft"}, "notes": ["The remaining notes are on the crystal's structure and ground state.", "In our tests on ten oxides and oxychlorides of divalent Cu, the gap in r²SCAN with a U missed measured ones by 0.4 eV on average, and was from 1.0 too narrow to 0.4 too wide.", "r²SCAN+U can choose the wrong magnetic order, or give one to a crystal that really has none."], "caution": "The crystal's structure or ground state is in some doubt; see the notes after the results.", "structure": {"cell": {"a": 9.777, "b": 7.596, "c": 7.013, "beta": 105.1}, "sites": [["Cu", "8f", 0.1711, -0.008, 0.0693], ["Zn", "4e", 0, 0.347, 0.25], ["Te", "4e", 0, 0.7415, 0.25], ["O", "8f", -0.0207, 0.2058, 0.0156], ["O", "8f", 0.131, 0.449, 0.8188], ["O", "8f", 0.1539, 0.0901, 0.8164]], "relaxed_in": "r²SCAN+U (U = 3 eV on Cu)", "starting_structure": "a calculated one from the Alexandria database"}, "ground_state": {"method": "r²SCAN+U", "program": "dft", "energy_above_hull_meV_per_atom": 48, "magnetic_order": "antiferromagnetic"}, "notes_on_the_results": {"notes": ["The anisotropy is not settled, since second variation couldn't be solved, and self-consistent runs alone aren't made for an order of so low a symmetry. The finest k-mesh has 45 points, with a smearing of 0.05 eV.", "The remaining notes are on the crystal's structure and ground state.", "The crystal's relaxation moved far from the starting structure."]}, "run_times": {"this_calculation": ["r²SCAN single point with force-theorem magnetic anisotropy, stopped by an error (20 atoms, 45 k-points, spin-polarised): 48 s on 16 vCPUs (AMD EPYC).", "r²SCAN single point (20 atoms, 45 k-points, spin-polarised): 24 s on 16 vCPUs (AMD EPYC).", "pymatgen, Ewald sums of magnetic dipoles: 2 s on 4 vCPUs (AMD EPYC).", "Together these used 19 vCPU-minutes."]}}